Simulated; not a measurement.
{"formula": "Sr5AgIn4", "space_group": "P4/mmm", "property": "optical response and colour of a metal", "method": {"name": "r²SCAN", "program": "dft", "known_error": "In our tests on 21 metals, its reflectance near 633 nm missed the measured one by 4 percentage points in the median, but by 19 to 28 in copper, TiN and AuAl₂, and in an earlier test by 38 in VN."}, "notes": ["The spectrum is that of independent particles, without local fields or spin–orbit coupling. The free electrons' damping isn't calculated, but taken as 0.1 eV. The transitions between bands are smeared by 0.1 eV, and their lifetimes, which would smooth peaks and dips, are left out.", "A reflectance is a flat surface's at normal incidence, and the colour is that of its mirror reflection in daylight. They and ε are means over polarisations. The film is free-standing and has that mean ε, and the sunlight is AM1.5G. The sphere is far smaller than the wavelength, and a value for a range is a mean over photon energy. The dip is the lowest clear local minimum from 390 to 750 nm, and its place is only rough.", "The lowest plasmon is taken as the first energy at which ε₁ rises through zero with an ε₂ under 2, or under 5 if that zero is sharp. The strongest peak of energy loss can lie far higher. Over 8 eV ε₁ often grazes zero, so the plasmon can be many eV wide, and another zero could have counted. Its energy hasn't been tested against measurement."], "structure": {"cell": {"a": 4.021, "c": 20.227}, "sites": [["Sr", "1a", 0, 0, 0], ["Sr", "2g", 0, 0, 0.2022], ["Sr", "2g", 0, 0, 0.4047], ["Ag", "1d", 0.5, 0.5, 0.5], ["In", "2h", 0.5, 0.5, 0.1025], ["In", "2h", 0.5, 0.5, 0.3023]], "relaxed_in": "r²SCAN", "starting_structure": "a calculated one from the Alexandria database"}, "values": {"unscreened_plasma_energy_of_free_electrons_eV": 4.91, "least_unscreened_plasma_energy_over_polarisations_eV": 4.32, "polarisation_of_plasmon_and_onset": "across c", "lowest_plasmon_eV": 9.99, "interband_onset_eV": null, "reflectance_percent": {"450 nm": 54, "550 nm": 53, "633 nm": 64, "650 nm": 65}, "permittivity_at_633_nm": {"ε1": -8.1, "ε2": 9.5}, "dip_in_reflectance": {"wavelength_nm": 530, "reflectance_percent": 53}, "interband_ε2": {"0.5 eV": 47, "0.75 eV": 28, "1 eV": 17, "1.25 eV": 17, "1.5 eV": 14, "2 eV": 8.6, "3 eV": 6.2, "5 eV": 4.0}, "plasmonic_quality_−ε1/ε2_at_633_nm": 0.86, "colour_CIELAB": {"L*": 80, "a*": 5, "b*": 1, "C*": 5}, "sunlight_absorbed_by_an_opaque_piece_percent": 34, "daylight_through_a_10_nm_film_percent": 42, "width_of_hyperbolic_range_eV": 0.0, "absorption_of_a_small_sphere_in_water_um2_per_um3": {"400 to 700 nm": 32, "700 to 1350 nm": 6.5}, "mean_interband_ε2_from_800_to_2500_nm": 22}, "ground_state": {"method": "r²SCAN", "program": "dft", "energy_above_hull_meV_per_atom": 37, "magnetic_order": "none"}, "notes_on_the_results": {"notes": ["The free electrons' plasma energy is 4.91 eV (5.2 across c and 4.3 along c). The plasmon is given for light polarised across c, where the crystal conducts best. With the transitions between bands, the lowest plasmon lies at 9.99 eV, where that polarisation's ε₁ rises through zero and ε₂, with the free electrons' part, is 0.36.", "Up to 8 eV, the mean ε₂ of the transitions between bands has a local peak of 4.6 at 5.1 eV. For light polarised across c, the ε₂ of the transitions between bands is already over 1 at 0.3 eV, the lowest energy that is looked at, so no onset is given. A clear window, in which it stays under 1 just above the plasmon, is looked for only where the plasmon lies under 5 eV.", "At 633 nm, depending on the polarisation, it reflects 63% across c and 66% along c, a contrast of 2 points by the unrounded values.", "Between 0.5 and 5 eV, a small sphere of it in water absorbs with its most prominent peak at 3.68 eV, where its cross-section for each volume is 98 μm² per μm³ and ε is −2.5 + 3.4i. The sphere's plasmon needs ε₁ near −3.5 and a small ε₂."]}, "run_times": {"this_property": ["r²SCAN single point with independent-particle optics (10 atoms, 256 k-points, 128-point k-mesh for the optics, 178 bands, k·p interpolation between the k-points): 2.2 min on 4 vCPUs (AMD EPYC)."]}}